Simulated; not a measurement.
{"film": "amorphous In–Zn oxide (In:Zn = 1:1)", "defect": "one added H", "method": "Plane-wave PAW DFT in VASP 6.6.1, with the potentials In_d, Ga_d_GW, Zn, O and H, at 450 eV, in a periodic amorphous cell of about 72 metal atoms, made self-consistent at the one k-point (¼, ¼, ¼). Each run begins with a rough one in PBEsol, which in a charged cell gives a BRMIX warning, as it starts from neutral atoms. Every run is a single point at a structure that r²SCAN relaxed in our DFT code, in a cell that a learned potential had quenched. A defect's structure is a minimum from a search about one site. It needn't be the lowest there, nor its charge the stable one. The cell has one defect for about 100 O, and a uniform background cancels any charge. Its O are matched to the perfect film's by the least movement, which also names any vacant site, and a distance from the defect is from the nearest of that site and its H. r²SCAN and LAK are meta-GGAs, and HSE06 is a screened hybrid. A shift is a core electron's binding energy, as XPS sees it, less its element's mean in the perfect cell. An initial-state shift has no hole, and is that of the depth of r²SCAN's 1s level, for the metals too. A shift with the hole comes from the cost in total energy of taking an electron from one atom's O 1s, In 3d, Ga 2p or Zn 2p shell and out of the cell, while the valence electrons relax, without spin, and the atoms and the other core electrons are held. That cost less the 1s level's depth is set against its mean over eight O, or two atoms of that metal, drawn at random from the perfect cell, and the difference is added to the initial-state shift. A defect's cell is aligned with the perfect one on the levels of the half of the atoms that lie furthest from the defect. The atoms described are any hydroxyl's O, the nearest metal to any H on metal and, where electrons are trapped, the nearby metal or pair of metals whose spheres gain most s electrons in r²SCAN. Beside an H, those must also match the metals that hold the electrons in our DFT code. If that leaves no O or no metal, the most changed one is added, which is that within 4 Å whose 1s level the defect moves most, up or down. In, Ga and Zn count as bonded to O within 2.65, 2.35 and 2.5 Å, and to H within 2.45, 2.2 and 2.25, and H to O within 1.3.", "film's_making": "The film is modelled by 7 cubic, periodic and stoichiometric cells of 162 atoms, with no surface and no hydrogen of their own. A learned potential cooled each from a melt, at 10 K/ps from 1,900 to 700 K, at no pressure. 5 more of this film's cells were dropped for beginning to crystallise. r²SCAN relaxed the cells to zero pressure, though a cube keeps a shear stress of about 1 GPa, and aged them: it put a vacancy (neutral, and +2) or a proton at each O, or a hydride beside each metal atom, relaxed, undid that and relaxed again, and kept any form that was over 0.04 eV lower with no O–O or metal–metal bond. A wider search can still find lower ones. A sputtered or ALD film isn't made so, and its structure may differ.", "known_errors": "An initial-state shift can have the wrong sign beside a defect: in our first 450 or so defects, r²SCAN's hole added 0.4 to 1.0 eV at a hydroxyl, and took 0.3 to 1.0 eV from a metal with trapped electrons, 0.2 ± 0.1 from a hydride's metal and 0.1 ± 0.2 from an O beside a vacancy. Beside a charged defect that was alone, with no free carriers, the shifts would be roughly 0.2 eV higher for each positive charge and lower for each negative one, which can be 100% of them, and that isn't added. The few drawn atoms leave the zero of the shifts with a hole unsure by about 0.04 eV, or 8% of a shift of 0.5 eV. In five defects' cells, a cutoff of 600 eV or four k-points moved r²SCAN's shifts by at most 0.01 eV, or 2% of their mean size. Between gases, such shifts were within about 5% of those of PySCF with all electrons, though each metal had only two or three gases. No larger cell was tried, and no second code has repeated a film.", "lab_check": "Against hydroxyls' measured O 1s shifts in eight crystalline hydroxides and oxyhydroxides, r²SCAN's were 14% (0.16 eV) off on average, mostly too small, which passes our bar of 25%. LAK's and HSE06's were 12% off. In amorphous InGaZnO₄, ZnGa₂O₄ and ZnAl₂O₄, seven separations of O 1s from a metal's line, less the same in that metal's own oxide, were 92% (0.23 eV) off in r²SCAN, which misses that bar, though the sources themselves scatter by 0.1 to 0.3 eV. The shifts of metal–metal bonds in GaSe and InSe had the right sign and were 33% too small, but are too few for a test. No shift at a vacancy or a hydride was checked.", "series": "XPS shifts: added H atoms in amorphous In–Zn oxide (In:Zn = 1:1)", "cell": {"name": "cell 3, site 139", "atoms_with_no_defect": "In36 Zn36 O90", "side_Å": 12.68, "film's_density_g/cm³": 6.32}, "charge": "−1", "hydrogen_is": "H on metal", "atoms_within_4_Å_of_the_defect_or_described_below,_by_their_numbers_in_this_cell,_xyz_in_Å": "H 162: 0.00 0.00 0.00; In 0: 1.48 0.96 -0.52; Zn 37: -1.07 -1.56 0.38; O 134: -0.83 -0.75 2.15; In 31: -1.36 1.09 -1.81; O 136: -1.74 -1.01 -1.53; O 129: -0.17 2.42 -0.80; O 146: 2.36 -0.41 1.07; O 139: 0.45 -2.57 -0.32; O 88: 0.52 0.54 -2.65; In 35: 0.27 -1.61 -2.27; Zn 39: 1.05 -0.54 2.54; Zn 44: -2.13 0.68 1.89; O 151: 2.30 -1.03 -1.68; In 2: 2.58 -2.35 -0.12; O 112: -1.50 2.50 2.06; Zn 58: -1.59 3.39 0.31; O 117: -2.97 2.14 -0.88; O 92: 2.05 2.72 1.82; O 95: -2.23 -2.96 1.10; O 144: 2.80 2.56 -0.88; O 141: -3.76 -0.04 1.15", "about_this_form": ["This form came from a search for H on metal, which usually isn't the lowest at this charge: in r²SCAN a hydroxyl beside a metal–metal bond is often lower."], "atoms": [{"line": "O 1s of atom 129", "is": "the most changed O within 4 Å", "neighbours_(and_how_many_O_each_metal_has)": "Zn at 2.04 Å (5 O), In at 2.06 Å (5 O), Zn at 2.15 Å (5 O), In at 2.21 Å (5 O)", "from_the_defect_Å": 2.55, "in_the_perfect_film": "In at 2.07 Å (5 O), In at 2.09 Å (5 O), Zn at 2.27 Å (5 O)", "moved_from_there_Å": 1.67, "initial-state_shift_in_r²SCAN_eV": -0.95, "of_which_the_change_from_the_perfect_film_eV": -0.41, "shift_with_the_hole_eV": {"r²SCAN": -1.09, "LAK": -1.13, "HSE06": -1.12}}, {"line": "In 3d of atom 0", "is": "the nearest metal to an H on metal", "neighbours": "O at 2.10, 2.21, 2.28, 2.37 and 2.45 Å; H at 1.84 Å; nearest metal In at 3.12 Å", "from_the_defect_Å": 1.84, "in_the_perfect_film": "O at 2.07, 2.10, 2.14, 2.29 and 2.32 Å; nearest metal In at 3.23 Å", "moved_from_there_Å": 0.26, "initial-state_shift_in_r²SCAN_eV": 0.4, "of_which_the_change_from_the_perfect_film_eV": 0.09, "shift_with_the_hole_eV": {"r²SCAN": 0.21, "LAK": 0.19, "HSE06": 0.18}}], "other_atoms_within_4_Å": {"columns": "the atom (and its neighbours), its distance from the defect in Å, its initial-state shift in r²SCAN, and the change in that from the perfect film, in eV", "rows": ["Zn 37 (4 O and 1 H, was 4 O) 1.93 0.08 0.13", "O 134 (Zn4) 2.42 -0.07 0.17", "In 31 (5 O) 2.51 -0.48 -0.23", "O 136 (In3Zn) 2.53 0.46 -0.03", "O 146 (In3Zn) 2.62 0.14 -0.17", "O 139 (In3Zn) 2.63 -0.17 -0.12", "O 88 (In4) 2.75 -0.44 -0.28", "In 35 (6 O) 2.80 -0.05 -0.09", "Zn 39 (4 O) 2.80 -0.17 0.09", "Zn 44 (4 O, was 5 O) 2.93 0.03 0.32", "O 151 (In4) 3.03 0.07 -0.27", "In 2 (5 O) 3.50 0.24 -0.14", "O 112 (InZn3) 3.57 0.11 0.17", "Zn 58 (5 O, was 4 O) 3.75 -0.61 -0.40", "O 117 (InZn3) 3.76 -0.23 -0.40", "O 92 (In2Zn) 3.86 -0.03 0.07", "O 95 (InZn3) 3.87 -0.18 0.03", "O 144 (In3Zn) 3.89 0.42 -0.12", "O 141 (In2Zn2) 3.93 0.13 0.13"]}, "initial-state_shifts_in_r²SCAN_of_the_cell's_90_O": {"mean_change_from_the_perfect_film_of_the_13_within_4_Å_eV": -0.09, "greatest_eV": {"here": 0.82, "at_the_same_sites_in_the_perfect_film": 0.83}, "number_over_+0.8_eV": {"here": 1, "at_the_same_sites_in_the_perfect_film": 1}}, "rough_addition_to_the_shifts_beside_the_defect_if_it_were_alone,_with_no_background_or_free_carriers,_as_a_point_charge_in_the_film's_calculated_static_permittivity_eV": -0.18, "mean_seconds_for_one_hole_on_16_vCPUs,_with_the_last_two_starting_from_r²SCAN's_orbitals": {"the start in PBEsol": 170, "r²SCAN": 468, "LAK": 397, "HSE06": 1850}, "run_times": ["r²SCAN ground state, with core levels and field gradients, in VASP, 2 runs (162 to 163 atoms): 562 to 647 s each on 16 vCPUs (AMD EPYC, Intel Xeon).", "single points with a core hole in r²SCAN, then LAK, then HSE06, in VASP, 2 runs (163 atoms): 2,285 to 3,488 s each on 16 vCPUs (AMD EPYC, Intel Xeon).", "LAK ground state, with core levels and field gradients, in VASP (163 atoms): 856 s on 16 vCPUs (Intel Xeon).", "HSE06 ground state, with core levels and field gradients, in VASP (163 atoms): 2,053 s on 16 vCPUs (Intel Xeon)."]}